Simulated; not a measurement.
{"formula": "Ba8Bi4OF2", "space_group": "I4/mmm", "property": "refractive index and optical absorption", "method": {"name": "r²SCAN with spin–orbit coupling, by independent particles, with the shift that would give HSE06's gap without the coupling, and without excitons, local fields or phonons", "program": "dft"}, "notes": ["Optical spectrum by independent particles, in the DFT code with r²SCAN and spin–orbit coupling, on the structure that r²SCAN+rVV10 relaxed, without excitons, local fields or phonons. Each transition is smeared by 0.1 eV, which limits how well an onset is placed.", "The remaining notes are on the crystal's structure and ground state.", "Without spin–orbit coupling, the gap in r²SCAN+rVV10 of a compound of Pb, Bi or Po can be far wider than the real one, as it is in PbTe and Bi₂Te₃.", "With spin–orbit coupling a gap in r²SCAN+rVV10 is usually too narrow, so it needn't be nearer the real one than the gap without."], "caution": "Some of these results are doubtful; see the notes after them.", "values": {"refractive_index_at_589_nm": null, "onset_of_direct_absorption_at_1_per_μm_eV": null}, "structure": {"cell": {"a": 5.23, "c": 38.302}, "sites": [["Ba", "4c", 0, 0.5, 0], ["Ba", "4d", 0, 0.5, 0.25], ["Ba", "4e", 0, 0, 0.0836], ["Ba", "4e", 0, 0, 0.3404], ["Bi", "4e", 0, 0, 0.1787], ["Bi", "4e", 0, 0, 0.4329], ["O", "2a", 0, 0, 0], ["F", "4e", 0, 0, 0.2714]], "relaxed_in": "r²SCAN+rVV10", "starting_structure": "a calculated one, made by putting other elements into a structure from the Materials Project or the Crystallography Open Database and relaxing it with the learned potential PET-OMat"}, "ground_state": {"method": "r²SCAN+rVV10", "program": "dft", "energy_above_hull_meV_per_atom": 7, "magnetic_order": "none"}, "notes_on_the_results": {"notes": ["Since the unshifted direct gap with the coupling is so narrow, none of the figures in these notes is given as a value.", "Every transition is moved up by 0.43 eV, which without the coupling would make the least direct gap 0.97 eV, as in HSE06. The coupling narrows r²SCAN's least direct gap by 0.52 eV, to 0.03 eV, which the shift makes 0.45 eV. The band gap is taken as 0.45 eV too, since the change in r²SCAN's would leave the one in HSE06 at 0.46 eV, above that direct gap.", "Averaged over polarisations, absorption reaches 1 per μm (10⁴ cm⁻¹) at 0.82 eV, which is 0.37 eV above the band gap of 0.45 eV, and 10 per μm at 2.00 eV. At 589 nm (2.10 eV) it is 12 per μm. Direct absorption that is under 1 per μm, but can still matter in a thick piece, begins at the least direct gap of 0.45 eV.", "Some polarisation reaches 1 per μm at 0.77 eV, and at 1.42 eV all of them do, a spread of 0.64 eV. By axis, it is first reached at 0.77 eV across c and 1.42 eV along c.", "Up to 7 eV, the mean ε₂, smoothed by 0.1 eV, has a peak of 9.0 at 3.9 eV.", "With the ions held, the mean permittivity is 8.48 in the static limit, for a long-wave index of 2.91 and a birefringence of 0.178. At 589 nm the mean refractive index is 3.35 (3.24 across c and 3.56 along c), with a birefringence of 0.313. That photon's energy lies above the direct gap, so the index there is the real part of a complex one, and can change fast with the wavelength. The mean index rises by 0.0192 from 656 to 486 nm, for an Abbe number of 122.6, which doesn't count, since the crystal absorbs at or near those wavelengths.", "Sunlight (AM1.5G) offers 66.8 mA/cm² above the band gap of 0.45 eV, of which a film 500 nm thick on a mirror, with no reflection at its front, absorbs 55.3. With only the radiative loss of a perfect absorber with that gap, the film's efficiency would be 10.0%.", "Without the coupling, by the same functional and shift, absorption would reach 1 per μm at 1.32 eV, which is 0.35 eV above its band gap of 0.97 eV; the spread between polarisations would be 0.55 eV; at 589 nm the absorption would be 8.0 per μm and the index 3.27; the film's efficiency would be 22.5%.", "The shift exceeds the unshifted direct gap with the coupling, so the strength of the absorption near the edge is uncertain. With the coupling the unshifted direct gap is under 0.15 eV. In this sum one k-point at so narrow a gap stands for its whole cell of the mesh, or is missed, so the absorption near the edge and the permittivity can be out several times over."], "on_the_method": {"known_error": "Our tests don't cover a spectrum that fails its checks."}}, "run_times": {"this_property": ["r²SCAN single point, 2 runs (15 atoms): 17 s (25 k-points) and 17 s (81 k-points) on 4 vCPUs (AMD EPYC).", "r²SCAN single point with band energies (15 atoms, 49 k-points, bands at 33 k-points): 11 s on 16 vCPUs (AMD EPYC).", "r²SCAN single point with band energies, 5 runs (15 atoms, 49 k-points): from 14 s (bands at 7 k-points) to 17 s (bands at 6 k-points) on 4 vCPUs (AMD EPYC), summing to 73 s.", "HSE06 single point with band energies (15 atoms, 25 k-points, bands at 1 k-point): 30 s on 16 vCPUs (AMD EPYC).", "r²SCAN+SOC single point with band energies (15 atoms, 25 k-points, with a search for the band edges over many further k-points): 47 s on 16 vCPUs (AMD EPYC).", "r²SCAN+SOC ground state and band symmetries (15 atoms, 6×6×6 k-mesh): 4.6 min on 16 vCPUs (AMD EPYC).", "r²SCAN+SOC single point with independent-particle optics (15 atoms, 49 k-points, 1,323-point k-mesh for the optics, 260 empty bands): 47 min on 32 vCPUs (AMD EPYC).", "r²SCAN single point with independent-particle optics (15 atoms, 49 k-points, 1,323-point k-mesh for the optics, 130 empty bands): 3.6 min on 16 vCPUs (AMD EPYC).", "r²SCAN single point with independent-particle optics (15 atoms, 81 k-points, 130 empty bands, k·p interpolation between the k-points): 25 min on 4 vCPUs (AMD EPYC).", "Together these used 30 vCPU-hours."]}}